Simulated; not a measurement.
{"formula": "Dy(IO3)3·2H2O", "space_group": "P-1", "property": "band gap", "method": {"name": "HSE06, without phonons or spin–orbit coupling, but for the values that name the coupling", "program": "our DFT code", "known_error": "In our tests on crystals other than halides to which it gave 4 to 6 eV, HSE06 missed 14 measured band gaps by 0.4 eV on average, nearly always too narrow, and 28 edges of absorption by as much, either way."}, "notes": ["Real 4f levels can lie within the gap, and absorb light below it.", "Coordinates of k are in the reciprocal axes of the conventional cell.", "The remaining notes are on the crystal's structure and ground state.", "Dy is calculated as trivalent, with its 4f electrons held in the core, so their moment and levels are left out. Its PAW file is pslibrary's, regenerated with an added f projector that was set by agreement with VASP.", "The ground state's values with spin–orbit coupling are our DFT code's without it, plus the changes that VASP finds in r²SCAN, since our DFT code can't add it with our PAW files that hold 4f electrons in the core."], "values": {"band_gap_eV": 5.11, "gap_type": "direct", "valence_top_at": "zone-boundary point k = (0.5, 0, 0)", "conduction_bottom_at": "zone-boundary point k = (0.5, 0, 0)", "least_direct_gap_eV": 5.11, "band_gap_with_spin_orbit_eV": 5.07, "least_direct_gap_with_spin_orbit_eV": 5.07}, "structure": {"cell": {"a": 6.974, "b": 7.093, "c": 10.473, "alpha": 94.04, "beta": 104.65, "gamma": 109.47}, "sites": [["Dy", "2i", 0.1129, 0.4136, 0.2889], ["H", "2i", 0.1208, 0.2565, 0.9011], ["H", "2i", 0.18, 0.0234, 0.3133], ["H", "2i", 0.1958, 0.0732, 0.893], ["H", "2i", 0.2906, 0.0902, 0.2031], ["I", "2i", 0.2804, 0.7276, 0.0373], ["I", "2i", 0.2793, 0.3542, 0.6677], ["I", "2i", 0.3117, 0.8506, 0.5708], ["O", "2i", 0.0851, 0.63, 0.128], ["O", "2i", 0.0909, 0.8573, 0.6308], ["O", "2i", 0.1038, 0.8066, 0.9115], ["O", "2i", 0.1492, 0.7387, 0.3979], ["O", "2i", 0.227, 0.136, 0.267], ["O", "2i", 0.2242, 0.5596, 0.7488], ["O", "2i", 0.2419, 0.2203, 0.8945], ["O", "2i", 0.2886, 0.4666, 0.5166], ["O", "2i", 0.3935, 0.1134, 0.5425], ["O", "2i", 0.4394, 0.9716, 0.1402], ["O", "2i", 0.4368, 0.5487, 0.2435]], "relaxed_in": "r²SCAN+rVV10", "starting_structure": "a measured one from the Crystallography Open Database"}, "ground_state": {"method": "r²SCAN+rVV10", "program": "our DFT code", "energy_above_hull_meV_per_atom": 0, "band_gap_eV": 4.12, "band_gap_with_spin_orbit_eV": 4.08, "magnetic_order_without_4f_moments": "none"}, "notes_on_the_results": {"notes": ["The gap with spin–orbit coupling is HSE06's, less the 0.04 eV that the coupling takes from the gap in VASP's r²SCAN on this structure. That is only an estimate. The least direct gap with it is estimated in the same way. The coupling can't be added in our DFT code, since our PAW files with 4f electrons in the core are only scalar-relativistic.", "The remaining notes are on the crystal's structure and ground state.", "Its volume ends 8% smaller than in the measured structure from which it began. The calculation leaves out thermal and zero-point expansion."]}, "run_times": {"this_property": ["Our DFT code, HSE06 single point with band energies (38 atoms, 18 k-points, bands at 7 k-points): 6.9 min on 16 vCPUs (AMD EPYC)."]}}